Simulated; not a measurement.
{"formula": "CuFe2O4", "space_group": "Imma", "property": "relaxed structure and ground state", "method": {"name": "r²SCAN+U (U = 2.5 eV on Fe)", "program": "dft", "in_general": "The crystal is relaxed with density functional theory in a plane-wave PAW code, using r²SCAN+U, with spin. That is r²SCAN, a meta-GGA functional, with Dudarev's U of 1.4 eV on Ti, 1 eV on V, 1 eV on Cr, 1.7 eV on Mn, 2.5 eV on Fe, 2.3 eV on Co, 2.4 eV on Ni, 2.7 eV on Mo and 3 eV on W. DFT starts from a learned potential's guess (PET-MAD or PET-OMat) where that lies near the starting structure, and from the starting structure too where the guess goes far. A few collinear magnetic orders are tried wherever a moment survives, and the relaxation keeps the starting symmetry unless such an order, or an order of the orbitals, lowers it. All this is at 0 K, for perfectly ordered crystals, without zero-point energy, spin–orbit coupling or long-range dispersion forces. Each U acts on the metal's d orbitals, made orthogonal to its neighbours' orbitals. Shinagawa et al. fitted the values to oxides' enthalpies and cathodes' voltages (2026, arXiv:2611.35542), and we refitted V's and Fe's to measured enthalpies, since theirs act on other orbitals and are too strong on these. With a U the d electrons can settle in several states, so the DFT code searches for the lowest within the cell. Where its orbitals have less symmetry than the crystal, the atoms are free to follow. Bonding puts some charge into orbitals that are formally empty, most often under 0.4 of an electron for each orbital and spin, but up to about 0.75 in those that point at the anions around trivalent or tetravalent Mn or Ni. So a d shell's printed occupations add up to more than its ion's count, by about 0.3 for a divalent ion in an oxide, 1 for a trivalent one, 2 for a tetravalent one, and 2 to 4.5 where it is formally empty.", "caveats": ["r²SCAN binds monovalent Cu in oxides too weakly against divalent Cu and the metal, by about 0.1 eV for each Cu atom in our test against measurement. So it makes Cu₂O unstable against CuO and Cu, though the real one is stable.", "The reference energies of O₂, F₂, Cl₂ and each metal with a U, and most values of U, were fitted to measured formation enthalpies, which may have included this crystal's.", "Iron's U was chosen here to suit measured enthalpies, one measured voltage and the measured band gap of Fe₂O₃.", "CuFe₂O₄ is a mostly inverse spinel, cubic when quenched and tetragonal when cooled slowly, with Cu and Fe mixed on the octahedral sites. This is an ordered model of the wholly inverse one, in Imma."]}, "notes": ["r²SCAN binds monovalent Cu in oxides too weakly against divalent Cu and the metal, by about 0.1 eV for each Cu atom in our test against measurement. So it makes Cu₂O unstable against CuO and Cu, though the real one is stable."], "values": {"volume_Å3_per_atom": 10.61, "density_g_per_cm3": 5.35, "formation_energy_eV_per_atom": -1.413, "band_gap_eV": 0.81, "least_direct_gap_eV": 1.14, "magnetic_order": "ferrimagnetic", "net_spin_moment_μB_per_formula_unit": 0.0, "largest_atomic_spin_moment_μB": 3.94}, "structure": {"cell": {"a": 5.825, "b": 5.767, "c": 8.846}, "sites": [["Cu", "4a", 0, 0, 0], ["Fe", "4c", 0.25, 0.25, 0.25], ["Fe", "4e", 0, 0.25, 0.6098], ["O", "8h", 0, 0.0132, 0.2666], ["O", "8i", 0.2298, 0.25, 0.0166]], "relaxed_in": "r²SCAN+U (U = 2.5 eV on Fe)", "starting_structure": "a guess, made by putting its elements into the structure of NiFe2O4 from the Materials Project", "before_relaxation": {"space_group": "Imma", "cell": {"a": 5.936, "b": 5.939, "c": 8.341}, "sites": [["Cu", "4a", 0, 0, 0], ["Fe", "4c", 0.25, 0.25, 0.25], ["Fe", "4e", 0, 0.25, 0.6225], ["O", "8h", 0, 0.0135, 0.2477], ["O", "8i", 0.2404, 0.25, 0.0084]]}}, "notes_on_the_results": {"notes": ["Relaxed CuFe₂O₄: space group Imma, 14 atoms in the primitive cell, 10.61 Å³ per atom, 5.35 g/cm³", "Neighbours: Cu has 6 O (4 at 1.97 and 2 at 2.36 Å) [CuO₆ octahedron, uneven bonds, angles 84 to 96°]. Fe1 has 6 O (4 at 2.00 and 2 at 2.07 Å) [FeO₆ octahedron, angles 86 to 94°]. Fe2 has 4 O (2 at 1.87 and 2 at 1.93 Å) [FeO₄ tetrahedron]. O1 has 3 Fe (1 at 1.87 and 2 at 2.00 Å) and 1 Cu at 2.36 Å. O2 has 2 Fe at 1.93 and 2.07 Å and 2 Cu at 1.97 Å. The shortest Cu–Cu distance is 2.88 Å, Fe–Fe 2.91 Å and Cu–Fe 3.01 Å.", "Formation energy: −1.413 eV per atom, from fcc Cu (space group Fm-3m), Fe's fitted energy and O₂'s fitted energy.", "Magnetism: ferrimagnetic, with no net moment. Spins are opposed in all of the Cu–Cu pairs at 2.88 Å and in none of the Fe1–Fe1 pairs at 2.91 Å. The moments within atomic spheres, whose radii are about 0.4 of each atom's shortest bond and so grow with it, are Cu 0.63 and −0.70; Fe1 3.94; Fe2 −3.72; O1 0.04; O2 −0.04 μB.", "This is the lowest state found from 21 collinear starts. On the structure relaxed from parallel spins, rougher runs with fewer k-points give the states these energies in meV per Cu or Fe atom, by the share of pairs that are opposed: this order (all of Cu–Cu at 2.89 Å, none of Fe1–Fe1 at 2.94 Å, none of Fe2–Fe2 at 3.48 Å and half of Cu–Fe2 at 3.75 Å), −157; all of Cu–Cu at 2.89 Å, none of Fe1–Fe1 at 2.94 Å, all of Fe2–Fe2 at 3.48 Å and half of Cu–Fe2 at 3.75 Å, −128; half of Cu–Cu at 2.89 Å, none of Fe1–Fe1 at 2.94 Å, half of Fe2–Fe2 at 3.48 Å and 1/4 of Cu–Fe2 at 3.75 Å, −128; Cu opposed to Fe (none of Cu–Cu at 2.89 Å, none of Fe1–Fe1 at 2.94 Å, none of Fe2–Fe2 at 3.48 Å and all of Cu–Fe2 at 3.75 Å), −41; parallel, 0. With each relaxed and with the full k-points, this state lies 166 meV per Cu or Fe atom below parallel spins. The list leaves out further states, from −120 up.", "This order strains the crystal by up to 0.3%, which is averaged out in the structure above.", "Occupations of the d shells' natural orbitals, out of 1 for each spin, with U = 2.5 eV on Fe: Fe1, majority 1.00 × 3, 0.99, 0.98 and minority 0.28, 0.26, 0.10, 0.09, 0.08; Fe2, majority 0.99 × 5 and minority 0.22, 0.21, 0.20, 0.14, 0.12.", "Band gap (r²SCAN+U): 0.81 eV, from the top of the valence bands at Γ in the spin of the negative moments to the bottom of the conduction bands at a point near k = (0.46, 0.5, 0.5) in the other. The least direct gap within one spin is 1.14 eV, at a point near k = (0.36, 0.5, 0.5). Here k is in the reciprocal axes of the conventional cell."]}, "run_times": {"this_calculation": ["The learned potential PET-OMat, first guess at the structure, which DFT may not use (14 atoms): 7 s on 4 vCPUs (AMD EPYC).", "r²SCAN+U single point, 17 runs: from 5 s (14 atoms, 72 k-points, light settings) to 35 s (28 atoms, 36 k-points, spin-polarised, light settings) on 4 vCPUs, summing to 3.8 min.", "r²SCAN+U single point, 11 runs (spin-polarised): from 9 s (14 atoms, 245 k-points) to 35 s (28 atoms, 54 k-points, light settings) on 16 vCPUs, summing to 3.2 min.", "r²SCAN+U relaxation, 2 runs (14 atoms, 5×5×5 k-mesh, spin-polarised, 6 steps): 9 to 10 s each on 16 vCPUs (AMD EPYC).", "r²SCAN+U single point (14 atoms, 72 k-points, spin-polarised): 95 s on 4 vCPUs (AMD EPYC).", "r²SCAN+U single point with band energies, 2 runs (14 atoms, 245 k-points, spin-polarised): 7 s (bands at 24 k-points) and 27 s (bands at 220 k-points) on 16 vCPUs.", "Together these used 88 vCPU-minutes."]}}